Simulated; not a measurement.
{"formula": "Na3OI", "space_group": "Pm-3m", "property": "electric field gradients and quadrupole couplings", "method": {"name": "r²SCAN", "program": "dft", "known_error": "In our tests on 74 crystals, 83 quadrupole couplings of various elements lay typically 10% from the measured ones, and within 25% four times in five, though small ones can be far off."}, "notes": ["The gradients are for atoms at rest. Vzz is the tensor's principal value of largest size. A coupling is the size of eQVzz/h, for the isotope's tabulated quadrupole moment Q (Stone, IAEA, INDC(NDS)-0833, 2021).", "Spin–orbit coupling is left out, which can move the gradients at and beside I. In our tests it moved some heavy elements' by next to nothing, and Bi's in Bi₂Se₃ by over half.", "The remaining notes are on the crystal's structure and ground state.", "The gap in r²SCAN is typically 20 to 30% too narrow, by our tests."], "caution": "The crystal's structure or ground state is in some doubt; see the notes after the results.", "structure": {"cell": {"a": 4.667}, "sites": [["Na", "3c", 0, 0.5, 0.5], ["O", "1b", 0.5, 0.5, 0.5], ["I", "1a", 0, 0, 0]], "relaxed_in": "r²SCAN", "starting_structure": "a calculated one from the Open Quantum Materials Database"}, "values": {"sites": {"Na": {"Vzz_1e21_V_per_m2": -3.92, "asymmetry": 0.0, "Vzz_axis": "along ⟨100⟩ (towards a neighbouring O)", "isotope": "23Na", "quadrupole_coupling_size_MHz": 9.85, "highest_NQR_line_MHz": 4.93}, "O": {"Vzz_1e21_V_per_m2": 0.0}, "I": {"Vzz_1e21_V_per_m2": 0.0}}}, "ground_state": {"method": "r²SCAN", "program": "dft", "energy_above_hull_meV_per_atom": 0, "magnetic_order": "none"}, "notes_on_the_results": {"notes": ["Among the atoms of Na, Vzz lies along 3 different directions.", "The remaining notes are on the crystal's structure and ground state.", "Learned potentials relaxed some other structures of this formula and put them higher, and DFT didn't calculate them, so one may still be lower."]}, "run_times": {"this_property": ["r²SCAN single point with electric field gradients (5 atoms, 500 k-points): 6 s on 4 vCPUs (Intel Xeon)."]}}